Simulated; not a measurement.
{"series": "Ions by the loss of NEt2 from MCl(NEt2), in the gas", "what_changes": "the central atom, M", "about": "These values are gathered from the members' own records, and the series may have further members that aren't given here. A pair of members is compared in the methods that have both. The methods disagree on it if two put it in opposite orders, each by more than any stated margin, and it's otherwise too close to tell if one is within that margin. Signs are counted likewise. A percentage is null where the mean size is within the margin. Agreement between methods doesn't show that they're right.", "quantities": [{"quantity": "the threshold at 0 K of dissociative attachment, with the electron on what is lost, in eV", "methods_and_checks": ["A threshold is the least energy that an electron has to bring for the parts at rest, with no barrier or resonance calculated, and a negative one means that the step gives out energy. Single points in PySCF, in a triple-zeta basis with diffuse functions (quadruple zeta for CCSD(T)), on ωB97X-D3(BJ) structures, with a shared spin–orbit shift and, unless the value is vertical, zero-point energy. A member may never have been made. Each ion has the lowest form that any start reached. Other isomers weren't searched for, and may lie lower. Thresholds of attachment aren't checked against measurements."], "members": [{"member": "e⁻ + MgCl(NEt2) → MgCl + NEt2⁻", "ωB97M-V": 2.39, "PBE0-D3(BJ)": 2.24, "r²SCAN-D4": 2.15, "B2GP-PLYP-D3(BJ)": 2.34, "CCSD(T)": 2.39}, {"member": "e⁻ + ZnCl(NEt2) → ZnCl + NEt2⁻", "ωB97M-V": 2.3, "PBE0-D3(BJ)": 2.23, "r²SCAN-D4": 2.19, "B2GP-PLYP-D3(BJ)": 2.33}, {"member": "e⁻ + BCl(NEt2) → BCl + NEt2⁻", "ωB97M-V": 2.86, "PBE0-D3(BJ)": 3.27, "r²SCAN-D4": 3.21, "B2GP-PLYP-D3(BJ)": 3.09, "CCSD(T)": 2.81}, {"member": "e⁻ + AlCl(NEt2) → AlCl + NEt2⁻", "ωB97M-V": 0.98, "PBE0-D3(BJ)": 1.3, "r²SCAN-D4": 1.38, "B2GP-PLYP-D3(BJ)": 1.25, "CCSD(T)": 1.15}, {"member": "e⁻ + GaCl(NEt2) → GaCl + NEt2⁻", "ωB97M-V": 0.06, "PBE0-D3(BJ)": 0.22, "r²SCAN-D4": 0.23, "B2GP-PLYP-D3(BJ)": 0.25, "CCSD(T)": 0.17}, {"member": "e⁻ + InCl(NEt2) → InCl + NEt2⁻", "ωB97M-V": -0.12, "PBE0-D3(BJ)": -0.03, "r²SCAN-D4": -0.02, "B2GP-PLYP-D3(BJ)": -0.09, "CCSD(T)": -0.2}, {"member": "e⁻ + SeCl(NEt2) → SeCl + NEt2⁻", "ωB97M-V": 1.61, "PBE0-D3(BJ)": 1.68, "r²SCAN-D4": 1.57, "B2GP-PLYP-D3(BJ)": 1.69, "CCSD(T)": 1.65}, {"member": "e⁻ + TeCl(NEt2) → TeCl + NEt2⁻", "ωB97M-V": 1.24, "PBE0-D3(BJ)": 1.32, "r²SCAN-D4": 1.17, "B2GP-PLYP-D3(BJ)": 1.35, "CCSD(T)": 1.29}], "agreement": {"margin": 0.05, "all methods": {"on_each_member's_sign": {"agree": 7, "disagree": 0, "too_close_to_tell": 1}, "on_each_pair's_order": {"agree": 26, "disagree": 1, "too_close_to_tell": 1}}, "PBE0-D3(BJ) against ωB97M-V": {"on_each_member's_sign": {"agree": 7, "disagree": 0, "too_close_to_tell": 1}, "on_each_pair's_order": {"agree": 26, "disagree": 0, "too_close_to_tell": 2}, "mean_difference": 0.114, "mean_absolute_difference_as_percent_of_the_mean_size": 11.7, "mean_absolute_difference_in_changes_between_members_as_percent_of_their_mean_size": 16.7}, "r²SCAN-D4 against ωB97M-V": {"on_each_member's_sign": {"agree": 7, "disagree": 0, "too_close_to_tell": 1}, "on_each_pair's_order": {"agree": 26, "disagree": 1, "too_close_to_tell": 1}, "mean_difference": 0.07, "mean_absolute_difference_as_percent_of_the_mean_size": 12.8, "mean_absolute_difference_in_changes_between_members_as_percent_of_their_mean_size": 20.7}, "B2GP-PLYP-D3(BJ) against ωB97M-V": {"on_each_member's_sign": {"agree": 8, "disagree": 0}, "on_each_pair's_order": {"agree": 27, "disagree": 0, "too_close_to_tell": 1}, "mean_difference": 0.111, "mean_absolute_difference_as_percent_of_the_mean_size": 8.6, "mean_absolute_difference_in_changes_between_members_as_percent_of_their_mean_size": 10.2}, "CCSD(T) against ωB97M-V": {"on_each_member's_sign": {"agree": 7, "disagree": 0}, "on_each_pair's_order": {"agree": 21, "disagree": 0}, "mean_difference": 0.0343, "mean_absolute_difference_as_percent_of_the_mean_size": 5.4, "mean_absolute_difference_in_changes_between_members_as_percent_of_their_mean_size": 7.9}}}, {"quantity": "the threshold at 0 K of dissociative ionisation, in eV", "methods_and_checks": ["A threshold is the least energy that an electron has to bring for the parts at rest, with no barrier or resonance calculated, and a negative one means that the step gives out energy. Single points in PySCF, in a triple-zeta basis with diffuse functions (quadruple zeta for CCSD(T)), on ωB97X-D3(BJ) structures, with a shared spin–orbit shift and, unless the value is vertical, zero-point energy. A member may never have been made. Each ion has the lowest form that any start reached. Other isomers weren't searched for, and may lie lower. The check that follows covers only the members that are marked as within it. On 16 measured thresholds of dissociative ionisation (of halomethanes, three hydrides and three carbonyls), ωB97M-V is off by a mean of 0.25 eV (2.1%), which passes the limit of 3% that was set beforehand, as do its trends."], "members": [{"member": "e⁻ + MgCl(NEt2) → MgCl⁺ + NEt2 + 2 e⁻", "ωB97M-V": 10.68, "PBE0-D3(BJ)": 10.65, "r²SCAN-D4": 10.54, "B2GP-PLYP-D3(BJ)": 10.77, "CCSD(T)": 10.83}, {"member": "e⁻ + ZnCl(NEt2) → ZnCl⁺ + NEt2 + 2 e⁻", "ωB97M-V": 11.83, "PBE0-D3(BJ)": 11.79, "r²SCAN-D4": 11.92, "B2GP-PLYP-D3(BJ)": 11.92}, {"member": "e⁻ + BCl(NEt2) → BCl⁺ + NEt2 + 2 e⁻", "ωB97M-V": 13.46, "PBE0-D3(BJ)": 13.55, "r²SCAN-D4": 13.36, "B2GP-PLYP-D3(BJ)": 13.5, "CCSD(T)": 13.54}, {"member": "e⁻ + AlCl(NEt2) → AlCl⁺ + NEt2 + 2 e⁻", "ωB97M-V": 10.93, "PBE0-D3(BJ)": 11.02, "r²SCAN-D4": 10.95, "B2GP-PLYP-D3(BJ)": 11.05, "CCSD(T)": 11.13}, {"member": "e⁻ + GaCl(NEt2) → GaCl⁺ + NEt2 + 2 e⁻", "ωB97M-V": 10.65, "PBE0-D3(BJ)": 10.62, "r²SCAN-D4": 10.67, "B2GP-PLYP-D3(BJ)": 10.76, "CCSD(T)": 10.84}, {"member": "e⁻ + SeCl(NEt2) → SeCl⁺ + NEt2 + 2 e⁻", "ωB97M-V": 11.6, "PBE0-D3(BJ)": 11.54, "r²SCAN-D4": 11.41, "B2GP-PLYP-D3(BJ)": 11.63, "CCSD(T)": 11.72}, {"member": "e⁻ + TeCl(NEt2) → TeCl⁺ + NEt2 + 2 e⁻", "ωB97M-V": 10.79, "PBE0-D3(BJ)": 10.73, "r²SCAN-D4": 10.56, "B2GP-PLYP-D3(BJ)": 10.83, "CCSD(T)": 10.87}], "agreement": {"margin": 0.05, "all methods": {"on_each_member's_sign": {"agree": 7, "disagree": 0}, "on_each_pair's_order": {"agree": 18, "disagree": 1, "too_close_to_tell": 2}}, "PBE0-D3(BJ) against ωB97M-V": {"on_each_member's_sign": {"agree": 7, "disagree": 0}, "on_each_pair's_order": {"agree": 20, "disagree": 0, "too_close_to_tell": 1}, "mean_difference": -0.00571, "mean_absolute_difference_as_percent_of_the_mean_size": 0.5, "mean_absolute_difference_in_changes_between_members_as_percent_of_their_mean_size": 6.6}, "r²SCAN-D4 against ωB97M-V": {"on_each_member's_sign": {"agree": 7, "disagree": 0}, "on_each_pair's_order": {"agree": 18, "disagree": 1, "too_close_to_tell": 2}, "mean_difference": -0.0757, "mean_absolute_difference_as_percent_of_the_mean_size": 1.0, "mean_absolute_difference_in_changes_between_members_as_percent_of_their_mean_size": 13.3}, "B2GP-PLYP-D3(BJ) against ωB97M-V": {"on_each_member's_sign": {"agree": 7, "disagree": 0}, "on_each_pair's_order": {"agree": 20, "disagree": 0, "too_close_to_tell": 1}, "mean_difference": 0.0743, "mean_absolute_difference_as_percent_of_the_mean_size": 0.7, "mean_absolute_difference_in_changes_between_members_as_percent_of_their_mean_size": 4.0}, "CCSD(T) against ωB97M-V": {"on_each_member's_sign": {"agree": 6, "disagree": 0}, "on_each_pair's_order": {"agree": 12, "disagree": 0, "too_close_to_tell": 3}, "mean_difference": 0.137, "mean_absolute_difference_as_percent_of_the_mean_size": 1.2, "mean_absolute_difference_in_changes_between_members_as_percent_of_their_mean_size": 5.7}}}, {"quantity": "the threshold at 0 K of dissociative attachment, with the electron on what remains, in eV", "methods_and_checks": ["A threshold is the least energy that an electron has to bring for the parts at rest, with no barrier or resonance calculated, and a negative one means that the step gives out energy. Single points in PySCF, in a triple-zeta basis with diffuse functions (quadruple zeta for CCSD(T)), on ωB97X-D3(BJ) structures, with a shared spin–orbit shift and, unless the value is vertical, zero-point energy. A member may never have been made. Each ion has the lowest form that any start reached. Other isomers weren't searched for, and may lie lower. Thresholds of attachment aren't checked against measurements."], "members": [{"member": "e⁻ + MgCl(NEt2) → MgCl⁻ + NEt2", "ωB97M-V": 1.43, "PBE0-D3(BJ)": 1.31, "r²SCAN-D4": 1.37, "B2GP-PLYP-D3(BJ)": 1.53, "CCSD(T)": 1.54}, {"member": "e⁻ + ZnCl(NEt2) → ZnCl⁻ + NEt2", "ωB97M-V": 0.8, "PBE0-D3(BJ)": 0.76, "r²SCAN-D4": 0.74, "B2GP-PLYP-D3(BJ)": 0.9}, {"member": "e⁻ + BCl(NEt2) → BCl⁻ + NEt2", "ωB97M-V": 3.65, "PBE0-D3(BJ)": 3.73, "r²SCAN-D4": 3.62, "B2GP-PLYP-D3(BJ)": 3.83, "CCSD(T)": 3.67}, {"member": "e⁻ + AlCl(NEt2) → AlCl⁻ + NEt2", "ωB97M-V": 1.63, "PBE0-D3(BJ)": 1.61, "r²SCAN-D4": 1.66, "B2GP-PLYP-D3(BJ)": 1.82, "CCSD(T)": 1.74}, {"member": "e⁻ + GaCl(NEt2) → GaCl⁻ + NEt2", "ωB97M-V": 0.57, "PBE0-D3(BJ)": 0.53, "r²SCAN-D4": 0.51, "B2GP-PLYP-D3(BJ)": 0.76, "CCSD(T)": 0.72}, {"member": "e⁻ + SeCl(NEt2) → SeCl⁻ + NEt2", "ωB97M-V": -0.12, "PBE0-D3(BJ)": -0.08, "r²SCAN-D4": -0.17, "B2GP-PLYP-D3(BJ)": -0.02, "CCSD(T)": -0.05}, {"member": "e⁻ + TeCl(NEt2) → TeCl⁻ + NEt2", "ωB97M-V": -0.4, "PBE0-D3(BJ)": -0.36, "r²SCAN-D4": -0.47, "B2GP-PLYP-D3(BJ)": -0.25, "CCSD(T)": -0.3}], "agreement": {"margin": 0.05, "all methods": {"on_each_member's_sign": {"agree": 6, "disagree": 0, "too_close_to_tell": 1}, "on_each_pair's_order": {"agree": 21, "disagree": 0}}, "PBE0-D3(BJ) against ωB97M-V": {"on_each_member's_sign": {"agree": 7, "disagree": 0}, "on_each_pair's_order": {"agree": 21, "disagree": 0}, "mean_difference": -0.00857, "mean_absolute_difference_as_percent_of_the_mean_size": 4.4, "mean_absolute_difference_in_changes_between_members_as_percent_of_their_mean_size": 5.1}, "r²SCAN-D4 against ωB97M-V": {"on_each_member's_sign": {"agree": 7, "disagree": 0}, "on_each_pair's_order": {"agree": 21, "disagree": 0}, "mean_difference": -0.0429, "mean_absolute_difference_as_percent_of_the_mean_size": 4.2, "mean_absolute_difference_in_changes_between_members_as_percent_of_their_mean_size": 2.2}, "B2GP-PLYP-D3(BJ) against ωB97M-V": {"on_each_member's_sign": {"agree": 6, "disagree": 0, "too_close_to_tell": 1}, "on_each_pair's_order": {"agree": 21, "disagree": 0}, "mean_difference": 0.144, "mean_absolute_difference_as_percent_of_the_mean_size": 11.7, "mean_absolute_difference_in_changes_between_members_as_percent_of_their_mean_size": 3.2}, "CCSD(T) against ωB97M-V": {"on_each_member's_sign": {"agree": 5, "disagree": 0, "too_close_to_tell": 1}, "on_each_pair's_order": {"agree": 15, "disagree": 0}, "mean_difference": 0.0933, "mean_absolute_difference_as_percent_of_the_mean_size": 7.2, "mean_absolute_difference_in_changes_between_members_as_percent_of_their_mean_size": 3.0}}}]}